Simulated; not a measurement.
{"formula": "Ra2EuTeO6", "space_group": "Fm-3m", "property": "magnetic ordering temperature, exchange couplings and magnons", "method": {"name": "r²SCAN+U (U = 5.4 eV on Eu) linear response, with a classical Monte Carlo", "program": "The DFT code and UppASD 6.0.2"}, "notes": ["These values belong to the calculated collinear order, which may well not be the real one, and another order would have others.", "The spins are turned slightly, with all the electrons free to relax, and the energy is mapped on E = −Σ J e·e over pairs of unit vectors, so a positive J favours parallel spins.", "The magnons are from linear spin-wave theory without anisotropy.", "The Curie–Weiss temperature is much rougher than an ordering temperature, and can have the wrong sign where couplings compete.", "A coupling's neighbours are the number of such pairs that an atom of its first site has, on average.", "The values leave out spin–orbit coupling.", "The remaining notes are on the crystal's structure and ground state.", "Nearly all the compounds of Ra from which the hull is built are copies of like elements' compounds, so a missing competing phase is likelier than usual.", "r²SCAN can make the volume of a compound of divalent Eu 5% too small.", "r²SCAN can choose the wrong magnetic order in a metal."], "caution": "The crystal's structure or ground state is in some doubt; see the notes after the results.", "structure": {"cell": {"a": 8.69}, "sites": [["Ra", "8c", 0.25, 0.25, 0.25], ["Eu", "4a", 0, 0, 0], ["Te", "4b", 0.5, 0.5, 0.5], ["O", "24e", 0.2739, 0, 0]], "relaxed_in": "r²SCAN", "starting_structure": "a guess, made by putting other elements into another crystal's structure, with its cell estimated from like compounds, by learned potentials and a fit to DFT's volumes"}, "values": {"curie_temperature_K": 6.3, "mean_field_temperature_K": 8.0, "curie_weiss_temperature_K": 8.0, "model_keeps_the_order": true, "magnon_bandwidth_meV": 0.83, "spin_wave_stiffness_meV_Å2": 3.5, "exchange_stiffness_pJ_per_m": 0.06, "mean_spins_with_what_they_induce_μB": {"Eu": 7.0}, "chief_couplings": [{"pair": "Eu–Eu", "distance_Å": 6.14, "neighbours": 12, "J_meV": 0.18}, {"pair": "Eu–Eu", "distance_Å": 8.69, "neighbours": 6, "J_meV": -0.02}]}, "ground_state": {"method": "r²SCAN", "program": "dft", "energy_above_hull_meV_per_atom": 0, "magnetic_order": "ferromagnetic", "kind_of_order_is_decided_in_this_method": false}, "notes_on_the_results": {"notes": ["Europium's couplings are weak, so they can be sensitive to the PAW data, to the U, and to the orbitals on which that acts, which here are orthogonalised pseudo-atomic ones.", "In this calculation it is an insulator.", "All of one atom's couplings add up to: Eu +2.06 meV. The model fades them out between 7 and 14 Å, and each sum is of the faded ones, though the chief couplings are given whole.", "In the model this order is stable against every small turn, so no spiral, canting or other order lies lower.", "The response is on a k-mesh of 125 points, with a smearing of 0.05 eV.", "The remaining notes are on the crystal's structure and ground state.", "The crystal's relaxation began in space group R-3 with 10 atoms in the primitive cell, and ended within 0.03 Å of the higher symmetry of space group Fm-3m.", "The magnetic order is undecided, since the lowest states are too close to rank with confidence.", "r²SCAN puts europium's filled 4f states too high, which often closes a gap, and then makes its magnetic order unreliable. In that functional the crystal's electrons nearly fill whole bands, so the real one may well be a semiconductor."]}, "run_times": {"this_property": ["r²SCAN+U single point (10 atoms, 98 k-points, spin-polarised, light settings): 31 s on 4 vCPUs (Intel Xeon).", "r²SCAN+U single point with exchange couplings (10 atoms, 5×5×5 k-mesh, spin-polarised): 4.3 min on 4 vCPUs (Intel Xeon).", "UppASD, classical Heisenberg Monte Carlo temperature scan with the model's ground state and spin waves (1 spin and 39 couplings per cell, supercells of some thousands of spins): 92 s on 2 vCPUs (Intel Xeon).", "Together these used 22 vCPU-minutes."]}}